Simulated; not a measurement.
{"formula": "Ba5Al2Sn5", "space_group": "C2/m", "property": "orbital make-up of the electronic states", "method": {"name": "r²SCAN, with Löwdin's projections of the states", "program": "our DFT code", "known_error": "In our tests on 61 crystals, our DFT code and VASP agreed within 0.05 eV on a centre and 1 point on a share nine times in ten, but another choice of orbitals often changes a share by 10 to 60% of itself, and typically moves a centre by 0.1 eV, or by 0.3 for an early metal's d and 0.7 for a metal's p."}, "notes": ["Our DFT code projects the states on free atoms' orbitals, made orthogonal by Löwdin's method, and our own script averages over energy, so counts and shares are approximate.", "A shell's centre is the mean energy of the middle 80% of its filled states, over all its element's atoms, and its marks are the means around their 10% and 90% points. Its count includes its share of the bonds, so a formally empty shell has one too.", "Energies are from the Fermi level, and states are counted down to −17 eV. A shell may have gaps between its marks, so its centre is a mean and needn't be a level. Weight in a distant band can pull a mark far out, and the centre too.", "Densities of states are of both spins, and are converged to about 5%, except beside narrow peaks and in dips. Those at the Fermi level are averaged over about 0.1 eV, so beside a steep edge they take in its tail.", "The rest of the states lies in shells that aren't named, such as most elements' outer s, or in no orbital, as between the atoms. Most metals' empty p shells aren't projected on, so their neighbours' counts and shares take in part of that weight.", "The empty d shell of Ba is projected on for the shares, and not for the counts.", "The d shell of Ba is wide enough to take in part of the neighbours' states, so its weight at the Fermi level can be too high.", "These states are calculated without spin–orbit coupling, which would split Ba 5p and Sn 5p."], "values": {"filled_shells": {"Ba 5p": {"electrons_per_atom": 6.0, "centre_eV": -13.92, "lower_mark_eV": -14.4, "upper_mark_eV": -13.6}, "Al 3p": {"electrons_per_atom": 2.4, "centre_eV": -2.7, "lower_mark_eV": -7.9, "upper_mark_eV": -0.6}, "Sn 5s": {"electrons_per_atom": 1.6, "centre_eV": -6.83, "lower_mark_eV": -8.1, "upper_mark_eV": -3.5}, "Sn 5p": {"electrons_per_atom": 3.5, "centre_eV": -1.48, "lower_mark_eV": -4.3, "upper_mark_eV": -0.4}}, "states_at_the_fermi_level_per_eV_per_atom": 0.4, "mean_states_per_eV_per_atom_in_ranges_from_the_fermi_level": {"−1.5 to 0 eV": 0.79, "−0.3 to 0 eV": 0.45, "0 to 0.3 eV": 0.36, "0 to 1.5 eV": 0.49}, "shares_at_the_fermi_level_percent": {"Sn 5p": 48, "Ba 5d": 34, "Al 3p": 11, "Sn 5s": 3, "the rest": 4}, "states_at_the_fermi_level_per_eV_per_atom_of_its_element": {"Ba 5d": 0.32, "Al 3p": 0.25, "Sn 5s": 0.028, "Sn 5p": 0.46}}, "structure": {"cell": {"a": 18.255, "b": 4.438, "c": 13.302, "beta": 124.9}, "sites": [["Ba", "2a", 0, 0, 0], ["Ba", "4i", 0.3134, 0, 0.4146], ["Ba", "4i", 0.382, 0, 0.1919], ["Al", "4i", 0.3797, 0, 0.7426], ["Sn", "2c", 0, 0, 0.5], ["Sn", "4i", 0.0759, 0, 0.3252], ["Sn", "4i", 0.3051, 0, 0.8684]], "relaxed_in": "r²SCAN", "starting_structure": "a calculated one from the Alexandria database"}, "ground_state": {"method": "r²SCAN", "program": "our DFT code", "energy_above_hull_meV_per_atom": 102, "magnetic_order": "none"}, "notes_on_the_results": {"notes": ["Within 1.5 eV of the Fermi level the density of states, per eV and atom and averaged over about 0.1 eV, is highest (1.12) at −1.05 eV. It stays above half of that from −2.12 to −0.33 eV, which reaches beyond those 1.5 eV. Within 1.5 eV of the Fermi level it is lowest (0.35) at +0.25 eV."]}, "run_times": {"this_property": ["Our DFT code, r²SCAN single point with density of states, 2 runs (12 atoms, 9×9×9 k-mesh, 16×16×16 k-mesh for the density of states): 3.2 to 7.1 min each on 16 vCPUs.", "Of these, the runs added for the analysis of the shells (methods run: r²SCAN) used 51 vCPU-minutes.", "Of these, the runs added for the analysis of the Fermi level (methods run: r²SCAN) used 1.9 vCPU-hours.", "A calculation may also rest on runs that weren't added for it."]}}